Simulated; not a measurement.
{"formula": "FeSe", "space_group": "P4/nmm", "property": "refractive index and optical absorption", "method": {"name": "r²SCAN+rVV10 by independent particles, moved to HSE06's gap, without excitons, local fields, phonons or spin–orbit coupling", "program": "The DFT code for HSE06 without symmetry, with its own PAW data, and the DFT code for the rest", "known_error": "We have no test on magnets, and in our tests on 54 other crystals with direct gaps over 1.2 eV, it missed the refractive index measured below the gap by 3% on average."}, "notes": ["HSE06 can open a false gap in a magnetic chalcogenide, pnictide or intermetallic compound of V, Cr, Fe, Co or Ni that is really a metal, or make a real gap far too wide: in one of our tests three times the measured one.", "The onsets share the error of HSE06's gap. In our tests on 44 magnetic insulators of 3d metals, HSE06 missed the measured gap, mostly an edge of absorption, by 0.7 eV on average, and was usually too wide.", "The remaining notes are on the crystal's structure and ground state.", "In square sheets of Fe in tetrahedra, r²SCAN gives moments that are too large, and often a gap. Real crystals with such sheets are mostly metals, with smaller moments or, as in FeSe and LiFeAs, no magnetic order.", "r²SCAN+rVV10 can choose the wrong magnetic order, or give one to a crystal that really has none."], "caution": "Some of these results are doubtful; see the notes after them.", "structure": {"origin_choice": 2, "cell": {"a": 3.91, "c": 5.496}, "sites": [["Fe", "2a", 0.75, 0.25, 0], ["Se", "2c", 0.25, 0.25, 0.2609]], "relaxed_in": "r²SCAN+rVV10", "starting_structure": "a measured one from the Crystallography Open Database"}, "values": {"refractive_index_at_long_wavelengths": 2.85, "electronic_permittivity": 8.25, "refractive_index_at_589_nm": 3.39, "refractive_index_at_589_nm_by_polarisation": {"across c": 3.79, "along c": 2.61}, "birefringence_at_long_wavelengths": 0.742, "birefringence_at_589_nm": 1.481, "abbe_number": null, "onset_of_direct_absorption_at_1_per_μm_eV": 2.08, "onset_above_band_gap_eV": 0.04, "onset_of_direct_absorption_at_10_per_μm_eV": 2.54, "direct_absorption_at_589_nm_per_μm": 2.0, "efficiency_of_an_ideal_solar_cell_0.5_μm_thick_by_direct_absorption_percent": 19.9}, "ground_state": {"method": "r²SCAN+rVV10", "program": "dft", "energy_above_hull_meV_per_atom": 0, "magnetic_order": "antiferromagnetic"}, "notes_on_the_results": {"notes": ["Every transition is moved up by 1.43 eV, which makes the least direct gap 2.08 eV, as in HSE06. The band gap in HSE06 is 2.04 eV, and without phonons nothing is absorbed between the two. The spectrum's run in the DFT code moved the transitions up by 0.95 eV, and our own script moved them from there to HSE06's direct gap, keeping their dipoles and finding the change in ε₁ by the Kramers–Kronig relation.", "Those HSE06 gaps are of the lowest state from five starts without symmetry, on the same structure, which wasn't relaxed in that state. The spectrum's shape is still that of r²SCAN+rVV10's own state, whose orbitals may be filled another way, so it's less sure than usual, above all near the edge.", "The transition across r²SCAN+rVV10's least direct gap is weak: its Kane energy 2|p|²/m is 0.07 eV, as a mean over polarisations (0.11 across c and 0.00 along c). The first transition at that point whose mean Kane energy is 1 eV or more lies 1.50 eV higher.", "Some polarisation reaches 1 per μm at 2.08 eV, and at 2.46 eV all of them do, a spread of 0.38 eV. By axis, it is first reached at 2.08 eV across c and 2.46 eV along c.", "Up to 9 eV, the mean ε₂, smoothed, has peaks of 14 at 3.6 eV, 7.3 at 4.8 eV and 6.0 at 7.8 eV.", "Light of 589 nm lies above the direct gap, so the index there is the real part of a complex one, which we haven't tested and which can change fast with the wavelength. The mean index rises by 0.3113 from 656 to 486 nm, for an Abbe number of 7.7, which doesn't count, since the crystal absorbs at or near those wavelengths.", "The mean indices, the absorption, its onsets and the efficiency are from n and k averaged over the three principal polarisations, whose permittivities are the eigenvalues of the complex tensor. The electronic permittivity is the mean of those eigenvalues in the static limit, and so needn't be the mean index squared. At 589 nm the three polarisations have indices of 2.61, 3.47 and 4.09, and coefficients 4πk/λ of under 0.01, 0.02 and 5.9 per μm. The calculated state has less symmetry than the space group, so the principal polarisations aren't those that the space group singles out, and this spectrum is that of one domain. A figure across c is from ε averaged over that plane. The onsets that are given for single polarisations are for linear ones, which needn't be these. Where the polarisations differ much, a real film or powder can be far from their mean, depending on its grains' size and orientation.", "Sunlight (AM1.5G) offers 13.7 mA/cm² above the band gap of 2.04 eV, of which a film 500 nm thick on a mirror, with no reflection at its front, absorbs 12.4. With only the radiative loss of a perfect absorber with that gap, a film's efficiency would be 19.9%. That is as uncertain as the absorption near the edge.", "The shift exceeds the gap that it corrects, so the strength of the absorption near the edge is uncertain. Where that absorption is strong, the index is uncertain too, even at long wavelengths. In a magnet one shift for all transitions is crude, and those within an ion's own shell, which colour many such crystals, are missing. Its magnetic order, with its orbitals, has less symmetry than the given structure, and so adds to any difference between polarisations. Domains, or warmth, would average that part out. Local fields would lower the index and the absorption most for light polarised perpendicular to its layers. In our tests on four layered semiconductors, that index less the one within the layers was 0.2 to 0.6 too high, so a large birefringence may be half the real one, and a small one many times too small or of the wrong sign.", "The order of its spins splits polarisations that the given structure makes alike, so the spread of the onsets is unsure, and the birefringence may owe something to that order.", "The remaining notes are on the crystal's structure and ground state.", "Its volume ends 7% larger than in the measured structure from which it began, which is beyond the usual error.", "Only estimates put some other structures of this formula higher, so one may still be lower. They rest partly on a stored DFT result in the DFT code's r²SCAN, shifted by a fit to the scale of the DFT code's r²SCAN+rVV10, and partly on structures that a learned potential relaxed, and DFT didn't.", "In its magnetic order, a distortion strains the crystal by up to 2.6%, which is averaged out in the structure that is given."]}, "run_times": {"this_property": ["HSE06 single point with band energies (8 atoms, 48 k-points, bands at 6 k-points, spin-polarised): 1.7 min on 16 vCPUs (Intel Xeon).", "HSE06 single point with band energies (8 atoms, 48 k-points, spin-polarised, from the usual start, bands at 6 k-points): 40 s on 16 vCPUs (Intel Xeon).", "HSE06 search for a lower state (8 atoms, 48 k-points, spin-polarised, without symmetry, with all 5 starts and their SCFs on moved atoms, bands at 12 k-points): 12 min on 16 vCPUs (Intel Xeon).", "r²SCAN+rVV10 single point with independent-particle optics, 2 runs (8 atoms, 245 k-points, spin-polarised): 75 s (1 k-point for the optics, 32 empty bands) and 17 min (53 empty bands) on 4 vCPUs (Intel Xeon).", "Together these used 5.0 vCPU-hours.", "Of these, the runs added for an absorption spectrum used 74 vCPU-minutes."]}}